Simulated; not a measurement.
{"formula": "MgZn7Se8", "space_group": "F-43m", "property": "a dopant's or impurity's charge states, levels and formation energy", "of": {"defect": "Zr on Zn's site", "site": ["Zn", "4b", 0.5, 0.5, 0.5]}, "series": ["Guests on Zn's site in MgZn7Se8 (F-43m)", "Zr on Zn's site in different crystals"], "results": {"r²SCAN": {"method": {"name": "r²SCAN supercell at one k-point, searched from several starting structures in PBEsol, corrected for its size, and set against HSE06's band edges, with the energies of the states that are stable or nearly so from a larger supercell of 128 atoms", "program": "VASP 6.6.1 for the supercells and the alignment of the band edges, and our DFT code for the host's permittivities, gap in HSE06 and competing phases, with our own scripts for the search, the relaxations and the size correction", "known_error": "As it's run here, against 33 measured levels of 4d and 5d metals on a site (21 in Si or Ge), this method was 0.18 eV off on average, or 14% of the gap (35% at worst), and mostly too high, where guessing mid-gap is 26% off. Any that it didn't find in the gap (5) count as at its edge. That passed our mark. The tests of the method as it's run here weren't blind: the calculation, and our rules for which values count, were refined after results on those cases had been seen, though nothing was fitted to them. Formation energies were checked only for 8 interstitial 3d metals in Si, and were 0.43 eV (16%) from measured ones on average, and mostly too low.", "formation_energies": "They are VASP's, all raised by 0.03 eV, which is our DFT code's difference from it on single points at a charge of +2, each with its own elements. That is because VASP's PAW files here are lighter."}, "values": {"host_band_gap_in_HSE06_eV": 2.5, "stable_charges": [2, 1, 0], "further_charges_may_be_stable": true, "transition_levels": [{"charges": "+2/+1", "above_valence_band_eV": 1.43, "below_conduction_band_eV": 1.06}, {"charges": "+1/0", "above_valence_band_eV": 2.2, "below_conduction_band_eV": 0.29}], "formation_energy_with_fermi_level_at_valence_band_top_eV": {"+2": -1.2, "+1": 0.23, "0": 2.43}, "formation_energy_with_fermi_level_in_mid_gap_eV": 1.29, "growth_for_these_energies": {"favours_the_defect": "most", "chemical_potentials_from_elements_at_0_K_eV": {"Zr": -1.49, "Zn": -0.04}, "in_equilibrium_with": ["the phases into which the crystal would decompose, in its place", "solid Zr₅Zn₃₉ from the Materials Project", "solid ZnSe from the Materials Project", "solid Zr₂Se₃ (structure by analogy)"]}, "unpaired_electrons": {"+2": 0, "+1": 1, "0": 2}}, "bader_charges": {"method": "Bader's partition of r²SCAN's density in our DFT code, on VASP's structures and spins, in units of e. They are usually much smaller than formal charges.", "by_the_cell's_charge": {"+2": {"guest": 2.01, "atom_that_it_replaces": 0.84, "nearest_neighbours": [{"element": "Se", "count": 4, "mean_charge": -0.93, "in_the_perfect_crystal": -0.84}]}, "+1": {"guest": 1.75, "atom_that_it_replaces": 0.84, "nearest_neighbours": [{"element": "Se", "count": 4, "mean_charge": -0.96, "in_the_perfect_crystal": -0.84}]}, "0": {"guest": 1.42, "atom_that_it_replaces": 0.84, "nearest_neighbours": [{"element": "Se", "count": 4, "mean_charge": -0.97, "in_the_perfect_crystal": -0.84}]}}}, "second_code": {"method": "Our DFT code repeated the stable states in r²SCAN as single points on VASP's structures and spins, with its own PAW files and its own energies of the elements. It then searched each for a lower electronic state, with the spin free and the atoms held. The structures, the band edges, any change in a larger supercell and any hydrogen-like estimate are taken from the first calculation, so those aren't checked.", "levels_above_valence_band": {"(+2/+1)": {"VASP_eV": 1.43, "dft_eV": 1.43, "difference_as_percent_of_the_gap": 0.0}, "(+1/0)": {"VASP_eV": 2.2, "dft_eV": 2.21, "difference_as_percent_of_the_gap": 0.2}}, "formation_energy_from_the_elements_in_mid_gap": {"VASP_eV": -0.19, "dft_eV": -0.16, "difference_as_percent": 16.9}, "search_by_charge": {"+2": "It found no state more than 0.05 eV lower.", "+1": "It found no state more than 0.05 eV lower.", "0": "It found no state more than 0.05 eV lower."}}, "g0w0": {"method": "Our DFT code ran G₀W₀ from r²SCAN, without spin–orbit coupling, on the host's own cell, with a k-mesh of 2×2×2, and on the defect's closed shells, with the supercell's 64 sites and one k-point. A closed shell's quasiparticle gives the level with the atoms held, and our own code corrects that for the cell's size, taking its charge as a point. VASP's energy of the relaxation that follows is added where an electron leaves, and subtracted where one arrives. A level that takes several electrons at once is the mean of its steps. These levels weren't converged in the cell's size or checked against measurements, and a d or f level can depend strongly on the functional from which G₀W₀ starts.", "host's_gap_eV": 2.88, "levels": {"(+2/+1)": {"r²SCAN's_level_as_percent_of_HSE06's_gap": 57, "G₀W₀'s_level_above_its_valence_band_eV": 1.74, "as_percent_of_its_gap": 60, "steps": [{"from_charge": 2, "to_charge": 1, "G₀W₀'s_level_with_the_atoms_held_eV": 2.06, "r²SCAN's_relaxation_energy_eV": 0.26, "change_in_a_larger_supercell_eV": -0.07}]}}}}, "HSE06": {"method": {"name": "HSE06 supercell at one k-point, with the atoms relaxed from where r²SCAN left them after a search in PBEsol, and corrected for its size, with r²SCAN's changes of energy in a larger supercell of 128 atoms", "program": "Our DFT code, after the semilocal runs in VASP 6.6.1, with our own scripts for the search, the relaxations and the size correction", "known_error": "As it's run here, against 33 measured levels of 4d and 5d metals on a site (21 in Si or Ge), this method was 0.12 eV off on average, or 10% of the gap (32% at worst), and mostly too high, where guessing mid-gap is 26% off. Any that it didn't find in the gap (6) count as at its edge. That passed our mark. The tests of the method as it's run here weren't blind: the calculation, and our rules for which values count, were refined after results on those cases had been seen, though nothing was fitted to them."}, "values": {"host_band_gap_eV": 2.5, "stable_charges": [2, 1, 0], "further_charges_may_be_stable": true, "transition_levels": [{"charges": "+2/+1", "above_valence_band_eV": 1.32, "below_conduction_band_eV": 1.18}, {"charges": "+1/0", "above_valence_band_eV": 2.27, "below_conduction_band_eV": 0.23}], "capture_of_a_carrier": {"charge_before": 1, "captures": "hole", "zero_phonon_line_eV": 1.32, "relaxation_energy_eV": 0.33, "mean_phonon_energy_meV": 25, "huang_rhys_factor": 13.2, "classical_barrier_to_nonradiative_capture_eV": 0.75, "emission_peak_if_radiative_eV": 0.99, "emission_width_at_300_K_eV": 0.32}}}, "DD-RSH-CAM": {"method": {"name": "DD-RSH-CAM supercell at one k-point, with the atoms relaxed from where r²SCAN left them after a search in PBEsol, and corrected for its size, with r²SCAN's changes of energy in a larger supercell of 128 atoms", "program": "Our DFT code, after the semilocal runs in VASP 6.6.1, with our own scripts for the search, the relaxations and the size correction", "known_error": "As it's run here, against 31 measured levels of 4d and 5d metals on a site (21 in Si or Ge), this method was 0.17 eV off on average, or 13% of the gap (32% at worst), and mostly too high, where guessing mid-gap is 25% off. Any that it didn't find in the gap (6) count as at its edge. That passed our mark. It gave no value for 2 more. The tests of the method as it's run here weren't blind: the calculation, and our rules for which values count, were refined after results on those cases had been seen, though nothing was fitted to them."}, "values": {"host_band_gap_eV": 3.2, "stable_charges": [2, 1, 0], "further_charges_may_be_stable": true, "transition_levels": [{"charges": "+2/+1", "above_valence_band_eV": 1.63, "below_conduction_band_eV": 1.58}, {"charges": "+1/0", "above_valence_band_eV": 2.6, "below_conduction_band_eV": 0.6}], "capture_of_a_carrier": {"charge_before": 1, "captures": "hole", "zero_phonon_line_eV": 1.63, "relaxation_energy_eV": 0.35, "mean_phonon_energy_meV": 26, "huang_rhys_factor": 13.5, "classical_barrier_to_nonradiative_capture_eV": 1.18, "emission_peak_if_radiative_eV": 1.28, "emission_width_at_300_K_eV": 0.33}}}}, "formation_energy_from_the_elements_in_mid_gap": {"about": "The guest comes from its element at 0 K, and any atom that it replaces returns to its own, so no compound limits their chemical potentials. The Fermi level is in the middle of HSE06's gap, and each method has its own lowest charge there. The elements have r²SCAN's structures and magnetic orders in each method, but for weak moments and moves worth under 0.05 eV, and any change that r²SCAN found in a larger supercell is added in each. Unless it's noted otherwise, the r²SCAN and rev-vdW-DF2 values are VASP's, shifted by our DFT code's difference from it on single points in r²SCAN. The HSE06 value comes from the same code and supercells as its levels, with no dispersion forces. The rev-vdW-DF2 value comes from single points in VASP on r²SCAN's structures and spins, at each charge within 0.5 eV of the lowest in r²SCAN. HSE06's and rev-vdW-DF2's formation energies haven't been checked against measurements. HSE06's value rests on elemental Zr, and a hybrid is poorly suited to a metal with partly filled d bands.", "r²SCAN": {"program": "VASP, shifted towards our DFT code", "charge": 2, "energy_eV": -0.16}, "HSE06": {"program": "our DFT code", "charge": 2, "energy_eV": 0.06, "by_charge_with_fermi_level_at_valence_band_top_eV": {"+2": -2.44, "+1": -1.12, "0": 1.15}}, "rev-vdW-DF2": {"program": "VASP, shifted towards our DFT code", "charge": 2, "energy_eV": 0.1}, "agreement": {"on_the_sign": "too near zero to tell", "spread_eV": 0.26, "spread_as_percent_of_the_mean_size": 244}}, "explaining_quantities": {"about": "These are for the first supercell, and the charges that came out stable, except those whose energy is only an estimate. Each functional relaxes from the last one's structure, and stops once it's predicted to gain under 8 meV more (16 in r²SCAN, after its first step), so distances may be a few hundredths of an Å off its own minimum, or still the last one's. One k-point can split bonds that should be equal, by as much as 6% for a soft centre in a narrow gap, and so a splitting of that size doesn't show a real distortion. A guest's move off its site may be false too. Orbitals are Kohn–Sham ones at the supercell's one k-point, which misses the band edges, and count from that functional's own valence-band top with no correction for the cell's charge, so they aren't transition levels. The nearest atoms needn't all be bonded.", "host_band_edges_on_r²SCAN's_structure_with_the_mean_potentials_aligned": {"r²SCAN": {"valence_band_top_eV": 0.0, "conduction_band_bottom_eV": 1.95}, "HSE06": {"valence_band_top_eV": -0.34, "conduction_band_bottom_eV": 2.16}}, "host_static_permittivity_in_r²SCAN_principal_values": [9.2, 9.2, 9.2], "r²SCAN": {"moments_and_shares": "within VASP's atomic spheres", "nearest_atoms_of_the_replaced_atom_Å": {"Se": [2.47, 2.47, 2.47, 2.47]}, "by_charge": {"+2": {"nearest_atoms_Å": {"Se": [2.56, 2.57, 2.56, 2.57]}, "guest_off_its_site_Å": 0.05, "largest_move_of_a_host_atom_Å": 0.16, "the_cell's_moment_μB": 0, "highest_filled_orbital": {"eV": -0.25, "percent_on_the_guest": 1}, "lowest_empty_orbital": {"eV": 1.73, "percent_on_the_guest": 76}}, "+1": {"nearest_atoms_Å": {"Se": [2.63, 2.63, 2.64, 2.64]}, "guest_off_its_site_Å": 0.03, "largest_move_of_a_host_atom_Å": 0.18, "the_cell's_moment_μB": 1, "moment_on_the_guest_μB": 0.67, "highest_filled_orbital": {"eV": 1.45, "percent_on_the_guest": 79}, "lowest_empty_orbital": {"eV": 2.0, "percent_on_the_guest": 78}}, "0": {"nearest_atoms_Å": {"Se": [2.68, 2.68, 2.68, 2.68]}, "guest_off_its_site_Å": 0.01, "largest_move_of_a_host_atom_Å": 0.22, "the_cell's_moment_μB": 2, "moment_on_the_guest_μB": 1.19, "highest_filled_orbital": {"eV": 2.09, "percent_on_the_guest": 80}, "lowest_empty_orbital": {"eV": 2.8, "percent_on_the_guest": 4}}}}, "HSE06": {"moments_and_shares": "Hirshfeld's and Voronoi's, in our DFT code", "nearest_atoms_of_the_replaced_atom_Å": {"Se": [2.47, 2.47, 2.47, 2.47]}, "by_charge": {"+2": {"nearest_atoms_Å": {"Se": [2.55, 2.56, 2.55, 2.56]}, "guest_off_its_site_Å": 0.04, "largest_move_of_a_host_atom_Å": 0.14, "the_cell's_moment_μB": 0, "highest_filled_orbital": {"eV": -0.29, "percent_on_the_guest": 1}, "lowest_empty_orbital": {"eV": 2.3, "percent_on_the_guest": 61}}, "+1": {"nearest_atoms_Å": {"Se": [2.61, 2.61, 2.61, 2.62]}, "guest_off_its_site_Å": 0.03, "largest_move_of_a_host_atom_Å": 0.15, "the_cell's_moment_μB": 1, "moment_on_the_guest_μB": 0.77, "highest_filled_orbital": {"eV": 1.38, "percent_on_the_guest": 65}, "lowest_empty_orbital": {"eV": 2.76, "percent_on_the_guest": 62}}, "0": {"nearest_atoms_Å": {"Se": [2.65, 2.65, 2.65, 2.66]}, "guest_off_its_site_Å": 0.0, "largest_move_of_a_host_atom_Å": 0.19, "the_cell's_moment_μB": 2, "moment_on_the_guest_μB": 1.45, "highest_filled_orbital": {"eV": 2.19, "percent_on_the_guest": 66}, "lowest_empty_orbital": {"eV": 3.37, "percent_on_the_guest": 3}}}}, "DD-RSH-CAM": {"moments_and_shares": "Hirshfeld's and Voronoi's, in our DFT code", "nearest_atoms_of_the_replaced_atom_Å": {"Se": [2.47, 2.47, 2.47, 2.47]}, "by_charge": {"+2": {"nearest_atoms_Å": {"Se": [2.54, 2.54, 2.54, 2.55]}, "guest_off_its_site_Å": 0.04, "largest_move_of_a_host_atom_Å": 0.14, "the_cell's_moment_μB": 0, "highest_filled_orbital": {"eV": -0.3, "percent_on_the_guest": 1}, "lowest_empty_orbital": {"eV": 2.87, "percent_on_the_guest": 60}}, "+1": {"nearest_atoms_Å": {"Se": [2.6, 2.6, 2.61, 2.61]}, "guest_off_its_site_Å": 0.03, "largest_move_of_a_host_atom_Å": 0.15, "the_cell's_moment_μB": 1, "moment_on_the_guest_μB": 0.77, "highest_filled_orbital": {"eV": 1.41, "percent_on_the_guest": 65}, "lowest_empty_orbital": {"eV": 3.33, "percent_on_the_guest": 61}}, "0": {"nearest_atoms_Å": {"Se": [2.65, 2.65, 2.65, 2.66]}, "guest_off_its_site_Å": 0.0, "largest_move_of_a_host_atom_Å": 0.19, "the_cell's_moment_μB": 2, "moment_on_the_guest_μB": 1.46, "highest_filled_orbital": {"eV": 2.24, "percent_on_the_guest": 67}, "lowest_empty_orbital": {"eV": 4.06, "percent_on_the_guest": 3}}}}}, "structure": {"host": {"relaxed_in": "r²SCAN", "relaxed_by": "our DFT code", "cell": {"a": 11.404}, "sites": [["Mg", "4a", 0, 0, 0], ["Zn", "4b", 0.5, 0.5, 0.5], ["Zn", "24g", 0.0001, 0.25, 0.25], ["Se", "16e", 0.128, 0.128, 0.128], ["Se", "16e", 0.6251, 0.6251, 0.6251]], "starting_structure": "an ordered model of a disordered alloy, made by putting other elements into a structure from the Materials Project or the Crystallography Open Database and relaxing it with the learned potential PET-OMat"}, "defect_in_r²SCAN": {"supercell_vectors_Å": [[0.0, 11.404, 0.0], [-11.404, 0.0, 0.0], [0.0, 0.0, 11.404]], "the_16_nearest_atoms_from_the_guest_by_charge_Å": {"+2": [["Se", -1.48, -1.48, 1.47], ["Se", 1.45, 1.45, 1.54], ["Se", 1.45, -1.53, -1.46], ["Se", -1.54, 1.45, -1.46], ["Zn", 2.9, 2.9, -0.01], ["Zn", 0.01, 2.9, -2.9], ["Zn", 2.9, 0.02, -2.91], ["Zn", -0.11, 2.91, 2.97], ["Zn", -0.1, -2.97, -2.92], ["Zn", 2.92, -2.98, 0.1], ["Zn", 2.92, -0.1, 2.98], ["Zn", -2.98, 2.92, 0.09], ["Zn", -2.98, -0.1, -2.92], ["Zn", -2.96, 0.03, 2.94], ["Zn", 0.03, -2.96, 2.96], ["Zn", -2.96, -2.97, -0.03]], "+1": [["Se", 1.49, -1.57, -1.48], ["Se", -1.52, 1.53, -1.49], ["Se", 1.51, 1.53, 1.54], ["Se", -1.51, -1.55, 1.52], ["Zn", 2.89, 0.0, -2.88], ["Zn", 0.02, 2.9, -2.89], ["Zn", -2.92, -0.05, -2.88], ["Zn", 2.9, 2.9, -0.01], ["Zn", 2.9, -0.06, 2.93], ["Zn", -2.92, 2.9, 0.05], ["Zn", -0.04, -2.94, -2.89], ["Zn", -0.04, 2.9, 2.93], ["Zn", -2.91, 0.01, 2.92], ["Zn", 2.9, -2.94, 0.06], ["Zn", -2.92, -2.94, -0.01], ["Zn", 0.03, -2.94, 2.93]], "0": [["Se", 1.55, 1.55, 1.54], ["Se", 1.55, -1.54, -1.55], ["Se", -1.54, 1.55, -1.55], ["Se", -1.55, -1.55, 1.55], ["Zn", 2.89, 2.89, 0.0], ["Zn", 0.0, 2.9, -2.9], ["Zn", 2.9, 0.0, 2.89], ["Zn", -2.89, 0.0, -2.9], ["Zn", 0.0, 2.9, 2.89], ["Zn", 0.0, -2.89, -2.9], ["Zn", 2.9, 0.0, -2.9], ["Zn", -2.9, 2.9, 0.0], ["Zn", 2.9, -2.9, 0.0], ["Zn", -2.9, 0.0, 2.9], ["Zn", 0.0, -2.9, 2.9], ["Zn", -2.9, -2.9, -0.01]]}}}, "notes": {"on all the methods": ["Charges from +2 to 0 were calculated, in a supercell of 64 atoms whose images lie 11.4 Å apart. There, at one mean-value k-point, away from Γ, VASP relaxed 47 defect structures with PBEsol, and then, with r²SCAN, the best at each charge that the defect held. A relaxation stops, often at its first step in the second functional, once it is predicted to gain under 4 meV more in the first or 8 meV in the second (16 after its first step), and that gain is counted. One that runs out of steps may have up to 50 meV left. The size correction (after Kumagai and Oba) uses a static permittivity of 9.2. Of the structures in PBEsol, 12 began from random distortions on the reported site, at charges of +2, +1 and 0. Where PBEsol left other forms near the best there, the lowest few were relaxed in r²SCAN too. That stage found no clearly lower state that is counted. Each of two sites of Zn had its own search through the charges. The numbers here are for the site Zn1, on which the defect costs least in r²SCAN, to within 0.05 eV, at a charge of 0.", "The levels on the other site are only for information, and are from r²SCAN's energies in the first supercell, counted from HSE06's valence-band top. On Zn2 it costs 0.06 eV more in mid-gap, and has (+2/+1) at 1.47 eV; (+1/0) at 2.30 eV.", "Only the nearest neighbours are listed, so longer bonds may be left out.", "An element's sites are numbered in the order in which the structure lists them.", "Every value leaves out spin–orbit coupling, which in r²SCAN narrows the host's gap by 0.12 eV (6%).", "The host was relaxed with its symmetry kept. On a coarser k-mesh that both codes took, VASP's gap with the supercell's PAW files differs from our DFT code's in HSE06 by −0.019 eV (−0.7%), and in DD-RSH-CAM by −0.023 eV (−0.7%).", "DD-RSH-CAM's share of exact exchange comes from the electronic permittivity in r²SCAN, and wasn't made self-consistent. Fitted to the screening in the random-phase approximation on r²SCAN's bands, its inverse range is 1.22 Å⁻¹.", "The search can still miss a lower structure. In 91 settled defects of a random sample, twelve further random starting structures at each charge that they held lowered the least energy at some Fermi level by over 0.1 eV in 11, in r²SCAN's first supercell. The median of those falls was 0.4 eV (17% of the gap), and the largest 1.9 eV. Counting unstable charges too, 27 of 424 states fell by over 0.1 eV. This record's values include no such further random structures.", "To scale any error here, 0.1 eV is 4% of this crystal's gap in HSE06. The tests and other runs of ours that the methods' notes cite mostly used earlier builds of the programs."], "on r²SCAN": ["Aligned by the mean electrostatic potential, HSE06's valence-band top lies 0.34 eV below r²SCAN's, and its conduction-band bottom 0.20 eV above r²SCAN's, whose gap is 1.95 eV with the supercell's settings. Unless it is said below, a deep level stays put while those edges move, so its depth changes by that edge's shift.", "With r²SCAN, VASP also relaxed the states that are stable or nearly so in a larger supercell, of 128 atoms whose images lie 16.1 Å apart, and corrected them likewise. That changed their energies by +0.10 eV at +2, +0.03 eV at +1 and +0.01 eV at 0. The results include those changes, while the structures and the relaxation that follows a capture are the first cell's. Any other charge takes the change of the nearest one that was repeated. Counting from the valence-band top, the first cell alone gave (+2/+1) at 1.50 eV; (+1/0) at 2.22 eV.", "At a charge of +2, it has 4 Se at 2.56 Å, where Zn had 4 Se at 2.47 Å. At a charge of +1, with one unpaired electron and 86% of the atoms' spin on one Zr, it has 4 Se at 2.63 Å, where Zn had 4 Se at 2.47 Å. At a charge of 0, with two unpaired electrons and 85% of the atoms' spin on one Zr, it has 4 Se at 2.68 Å, where Zn had 4 Se at 2.47 Å.", "These energies put the crystal 8 meV per atom above its competing phases of other formulas, which is within the functional's error, so it is taken as level with them, which narrows the chemical potentials' range or fixes them.", "Of that relaxation, 0.13 eV is the correction for the cell's size, mostly for the ions' polarisation beyond it. The motion and its forces are only those within the cell. By the forces that set off that motion, the phonons' mean energy is 25 meV, and so the Huang–Rhys factor is 15. That makes the band 0.22 eV wide at half its height in the cold, and 0.33 eV at 300 K. The two states' parabolas cross 0.79 eV up, which is the classical barrier to capture without light. Any error in HSE06's gap passes into these energies. Stiff modes rule the phonons' mean energy, so the Huang–Rhys factor is a lower bound. This isn't the light of a transition within Zr's own d or f shells, which wasn't calculated. In our tests of an earlier version of this method in GaN, emission peaks were 0.15 to 0.9 eV too low, or 4 to 26% of its gap.", "Where Zr has a partly filled d or f shell, its levels are less sure, since r²SCAN misplaces such a shell. No run was made at a negative charge, since the search stops where PBEsol shows no level of the defect's own for more electrons, so such a state isn't ruled out.", "With the Fermi level less than 0.60 eV above the valence-band top its energy is below zero, so it would form until it had pushed the Fermi level back.", "HSE06 often makes so wide a gap too narrow, by a few tenths of an eV or, in the widest, by over 2 eV, so levels may lie further from one edge or both than is given, and one just inside the true gap may be missed. The edges' error also passes into the formation energies of charged states, and of those with a shallow or localised carrier.", "The chemical potentials rest on energies at 0 K in r²SCAN, by our DFT code, of the elements, the host and any competing phases, each relaxed within its symmetry and searched for lower magnetic states in small cells. Those phases were picked from lists of known and predicted crystals by earlier calculations and learned potentials' estimates, so one may have been missed. Unmeasured cells that seem to be only the host with a little of the guest weren't counted.", "The potentials depend on a compound of which our lists have no measured structure. If it isn't really so stable, the defect would usually cost less."], "on HSE06": ["Our DFT code then relaxed the perfect cell and three of the defect's structures in HSE06, on the same lattice. The perfect cell's atoms hardly moved. The valence-band top and the gap of 2.50 eV are HSE06's by our DFT code for the crystal's own cell, whose atoms were relaxed likewise, but on a k-mesh and with its symmetry kept. That hardly changed the gap.", "At each structure's end our DFT code searched for a lower electronic state, with the net spin free. The atoms were held in that search, so it can miss a state that is lower only once they have moved. For the states that count it found none more than 0.03 eV lower.", "With r²SCAN, VASP also relaxed the states that are stable or nearly so in a larger supercell, of 128 atoms whose images lie 16.1 Å apart, and corrected them likewise. That changed their energies by +0.10 eV at +2, +0.03 eV at +1 and +0.01 eV at 0. HSE06 wasn't run in that cell, and its energies at those charges are given the same changes. Any other charge takes the change of the nearest one that was repeated.", "As the Fermi level rises through the gap, the defect's charge goes from +2 to +1, then 0. (+2/+1) lies 1.32 eV above the valence-band top and 1.18 eV below the conduction-band bottom. (+1/0) lies 2.27 eV above the valence-band top and 0.23 eV below the conduction-band bottom. No negative state was found to be stable in the gap.", "At a charge of +2, it has 4 Se at 2.55 Å, where Zn had 4 Se at 2.47 Å. At a charge of +1, with one unpaired electron and 78% of the atoms' spin on one Zr, it has 4 Se at 2.61 Å, where Zn had 4 Se at 2.47 Å. At a charge of 0, with two unpaired electrons and 72% of the atoms' spin on one Zr, it has 4 Se at 2.65 Å, where Zn had 4 Se at 2.47 Å.", "The defect's own relaxation in HSE06 gained 0.03 eV at +2, 0.02 eV at +1 and 0.02 eV at 0.", "At a charge of +1 the defect can capture a hole from the valence-band top, which frees 1.32 eV. The atoms then move, by 2.0 amu^½ Å in mass-weighted distance, and give 0.33 eV to phonons, so the emission peaks at 0.99 eV. Of that relaxation, 0.10 eV is the correction for the cell's size, mostly for the ions' polarisation beyond it. The motion and its forces are only those within the cell. By the forces that set off that motion, the phonons' mean energy is 25 meV, and so the Huang–Rhys factor is 13. That makes the band 0.21 eV wide at half its height in the cold, and 0.32 eV at 300 K. The two states' parabolas cross 0.75 eV up, which is the classical barrier to capture without light. Any error in HSE06's gap passes into these energies. Stiff modes rule the phonons' mean energy, so the Huang–Rhys factor is a lower bound. This isn't the light of a transition within Zr's own d or f shells, which wasn't calculated. This hybrid's light, as it's calculated here, wasn't checked against measurement.", "Where Zr has a partly filled d or f shell, its levels are less sure, since its starting structures and spins come from semilocal functionals, and a hybrid too can misplace such a shell. No run was made at a negative charge, since the search stops where PBEsol shows no level of the defect's own for more electrons, so such a state isn't ruled out.", "HSE06 often makes so wide a gap too narrow, by a few tenths of an eV or, in the widest, by over 2 eV, so levels may lie further from one edge or both than is given, and one just inside the true gap may be missed."], "on DD-RSH-CAM": ["Our DFT code then relaxed the perfect cell and three of the defect's structures in DD-RSH-CAM, on the same lattice. The perfect cell's atoms moved by up to 0.01 Å, which gained 0.02 eV, and the defect's structures were given the same moves beforehand. The valence-band top and the gap of 3.20 eV are DD-RSH-CAM's by our DFT code for the crystal's own cell, whose atoms were relaxed likewise, but on a k-mesh and with its symmetry kept. That hardly changed the gap. DD-RSH-CAM's share of exact exchange falls from 100% at short range to 16% at long range, which is the inverse of the crystal's electronic permittivity, and is half way between at 0.4 Å.", "At each structure's end our DFT code searched for a lower electronic state, with the net spin free. The atoms were held in that search, so it can miss a state that is lower only once they have moved. For the states that count it found none more than 0.03 eV lower.", "With r²SCAN, VASP also relaxed the states that are stable or nearly so in a larger supercell, of 128 atoms whose images lie 16.1 Å apart, and corrected them likewise. That changed their energies by +0.10 eV at +2, +0.03 eV at +1 and +0.01 eV at 0. DD-RSH-CAM wasn't run in that cell, and its energies at those charges are given the same changes. Any other charge takes the change of the nearest one that was repeated.", "As the Fermi level rises through the gap, the defect's charge goes from +2 to +1, then 0. (+2/+1) lies 1.63 eV above the valence-band top and 1.58 eV below the conduction-band bottom. (+1/0) lies 2.60 eV above the valence-band top and 0.60 eV below the conduction-band bottom. No negative state was found to be stable in the gap.", "That puts (+2/+1) 1.06 eV and (+1/0) 0.29 eV below HSE06's conduction-band bottom.", "At a charge of +2, it has 4 Se at 2.54 Å, where Zn had 4 Se at 2.47 Å. At a charge of +1, with one unpaired electron and 78% of the atoms' spin on one Zr, it has 4 Se at 2.60 Å, where Zn had 4 Se at 2.47 Å. At a charge of 0, with two unpaired electrons and 73% of the atoms' spin on one Zr, it has 4 Se at 2.65 Å, where Zn had 4 Se at 2.47 Å.", "The defect's own relaxation in DD-RSH-CAM gained 0.04 eV at +2, 0.04 eV at +1 and 0.03 eV at 0.", "At a charge of +1 the defect can capture a hole from the valence-band top, which frees 1.63 eV. The atoms then move, by 2.0 amu^½ Å in mass-weighted distance, and give 0.35 eV to phonons, so the emission peaks at 1.28 eV. Of that relaxation, 0.10 eV is the correction for the cell's size, mostly for the ions' polarisation beyond it. The motion and its forces are only those within the cell. By the forces that set off that motion, the phonons' mean energy is 26 meV, and so the Huang–Rhys factor is 14. That makes the band 0.22 eV wide at half its height in the cold, and 0.33 eV at 300 K. The two states' parabolas cross 1.2 eV up, which is the classical barrier to capture without light. Any error in DD-RSH-CAM's gap passes into these energies. Stiff modes rule the phonons' mean energy, so the Huang–Rhys factor is a lower bound. This isn't the light of a transition within Zr's own d or f shells, which wasn't calculated. This hybrid's light, as it's calculated here, wasn't checked against measurement.", "Where Zr has a partly filled d or f shell, its levels are less sure, since its starting structures and spins come from semilocal functionals, and a hybrid too can misplace such a shell. No run was made at a negative charge, since the search stops where PBEsol shows no level of the defect's own for more electrons, so such a state isn't ruled out."]}, "run_times": ["HSE06 single point, with a search for lower states, in our DFT code, 2 runs (64 atoms): 194 to 235 s each on 8 vCPUs (AMD EPYC, Intel Xeon).", "HSE06 relaxation, with a search for lower states, in our DFT code, 4 runs (64 atoms): 91 to 2,657 s each on 8 vCPUs (AMD EPYC, Intel Xeon).", "HSE06 band edges of the host in our DFT code (16 atoms): 20 s on 16 vCPUs (AMD EPYC).", "HSE06 relaxation of the host's own cell in our DFT code (16 atoms): 105 s on 8 vCPUs (Intel Xeon).", "HSE06 band edges of the host in our DFT code (16 atoms): 64 s on 8 vCPUs (AMD EPYC).", "DD-RSH-CAM single point, with a search for lower states, in our DFT code, 2 runs (64 atoms): 251 to 280 s each on 8 vCPUs (AMD EPYC, Intel Xeon).", "DD-RSH-CAM relaxation, with a search for lower states, in our DFT code, 4 runs (64 atoms): 210 to 5,733 s each on 8 vCPUs (AMD EPYC, Intel Xeon).", "DD-RSH-CAM band edges of the host in our DFT code (16 atoms): 48 s on 16 vCPUs (AMD EPYC).", "DD-RSH-CAM relaxation of the host's own cell in our DFT code (16 atoms): 224 s on 8 vCPUs (Intel Xeon).", "DD-RSH-CAM band edges of the host in our DFT code (16 atoms): 260 s on 8 vCPUs (Intel Xeon).", "HSE06 single point of a reference in our DFT code, 2 runs (2 atoms): 15 to 18 s each on 8 vCPUs (AMD EPYC).", "r²SCAN single point, with a search for lower states, in our DFT code, 4 runs (64 atoms): 57 to 366 s each on 8 vCPUs (AMD EPYC, Intel Xeon).", "r²SCAN single point of a reference in our DFT code, 2 runs (2 atoms): 4 to 6 s each on 8 vCPUs (AMD EPYC).", "G₀W₀ of the host in our DFT code (16 atoms): 23 s on 16 vCPUs (AMD EPYC).", "G₀W₀ of a doped supercell in our DFT code (64 atoms): 125 s on 16 vCPUs (AMD EPYC)."]}